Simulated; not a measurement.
{"formula": "Ca2Ga3Ge", "space_group": "Pmm2", "property": "orbital make-up of the electronic states", "method": {"name": "r²SCAN, with Löwdin's projections of the states", "program": "our DFT code", "known_error": "In our tests on 61 crystals, our DFT code and VASP agreed within 0.05 eV on a centre and 1 point on a share nine times in ten, but another choice of orbitals often changes a share by 10 to 60% of itself, and typically moves a centre by 0.1 eV, or by 0.3 for an early metal's d and 0.7 for a metal's p."}, "notes": ["Our DFT code projects the states on free atoms' orbitals, made orthogonal by Löwdin's method, and our own script averages over energy, so counts and shares are approximate.", "A shell's centre is the mean energy of the middle 80% of its filled states, over all its element's atoms, and its marks are the means around their 10% and 90% points. Its count includes its share of the bonds, so a formally empty shell has one too.", "Energies are from the Fermi level, and states are counted down to −17 eV. A shell may have gaps between its marks, so its centre is a mean and needn't be a level. Weight in a distant band can pull a mark far out, and the centre too.", "Densities of states are of both spins, and are converged to about 5%, except beside narrow peaks and in dips. Those at the Fermi level are averaged over about 0.1 eV, so beside a steep edge they take in its tail.", "The rest of the states lies in shells that aren't named, such as most elements' outer s, or in no orbital, as between the atoms. Most metals' empty p shells aren't projected on, so their neighbours' counts and shares take in part of that weight.", "The empty d shell of Ca is projected on for the shares, and not for the counts.", "The d shell of Ca is wide enough to take in part of the neighbours' states, so its weight at the Fermi level can be too high."], "values": {"filled_shells": {"Ga 4s": {"electrons_per_atom": 1.1, "centre_eV": -7.21, "lower_mark_eV": -10.1, "upper_mark_eV": -3.5}, "Ga 4p": {"electrons_per_atom": 2.7, "centre_eV": -2.85, "lower_mark_eV": -7.8, "upper_mark_eV": -0.6}, "Ge 4s": {"electrons_per_atom": 1.3, "centre_eV": -9.23, "lower_mark_eV": -10.7, "upper_mark_eV": -4.7}, "Ge 4p": {"electrons_per_atom": 3.3, "centre_eV": -3.04, "lower_mark_eV": -6.9, "upper_mark_eV": -1.1}}, "states_at_the_fermi_level_per_eV_per_atom": 0.25, "mean_states_per_eV_per_atom_in_ranges_from_the_fermi_level": {"−1.5 to 0 eV": 0.36, "−0.3 to 0 eV": 0.25, "0 to 0.3 eV": 0.27, "0 to 1.5 eV": 0.33}, "shares_at_the_fermi_level_percent": {"Ga 4p": 42, "Ca 3d": 41, "Ge 4p": 10, "Ga 4s": 2, "Ge 4s": 1, "the rest": 4}, "states_at_the_fermi_level_per_eV_per_atom_of_its_element": {"Ca 3d": 0.31, "Ga 4s": 0.009, "Ga 4p": 0.21, "Ge 4s": 0.019, "Ge 4p": 0.14}}, "structure": {"cell": {"a": 4.206, "b": 4.438, "c": 7.265}, "sites": [["Ca", "1a", 0, 0, 0], ["Ca", "1c", 0.5, 0, 0.4953], ["Ga", "1b", 0, 0.5, 0.3366], ["Ga", "1b", 0, 0.5, 0.668], ["Ga", "1d", 0.5, 0.5, 0.8262], ["Ge", "1d", 0.5, 0.5, 0.1613]], "relaxed_in": "r²SCAN", "starting_structure": "a calculated one from the Alexandria database"}, "ground_state": {"method": "r²SCAN", "program": "our DFT code", "energy_above_hull_meV_per_atom": 3, "magnetic_order": "none"}, "notes_on_the_results": {"notes": ["Within 1.5 eV of the Fermi level the density of states, per eV and atom and averaged over about 0.1 eV, is highest (0.44) at the lower end of that range. Within 1.5 eV of the Fermi level it is lowest (0.24) at −0.05 eV."]}, "run_times": {"this_property": ["Our DFT code, r²SCAN single point with density of states, 2 runs (6 atoms, 360 k-points, 2,160-point k-mesh for the density of states): 18 to 28 s each on 16 vCPUs (AMD EPYC).", "Of these, the runs added for the analysis of the shells (methods run: r²SCAN) used 4.8 vCPU-minutes.", "Of these, the runs added for the analysis of the Fermi level (methods run: r²SCAN) used 7.5 vCPU-minutes.", "A calculation may also rest on runs that weren't added for it."]}}